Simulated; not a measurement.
{"formula": "HoOsB2", "space_group": "Pnma", "property": "orbital make-up of the electronic states", "method": {"name": "r²SCAN, with Löwdin's projections of the states", "program": "our DFT code", "known_error": "In our tests on 61 crystals, our DFT code and VASP agreed within 0.05 eV on a centre and 1 point on a share nine times in ten, but another choice of orbitals often changes a share by 10 to 60% of itself, and typically moves a centre by 0.1 eV, or by 0.3 for an early metal's d and 0.7 for a metal's p."}, "notes": ["Our DFT code projects the states on free atoms' orbitals, made orthogonal by Löwdin's method, and our own script averages over energy, so counts and shares are approximate.", "A shell's centre is the mean energy of the middle 80% of its filled states, over all its element's atoms, and its marks are the means around their 10% and 90% points. Its count includes its share of the bonds, so a formally empty shell has one too.", "Energies are from the Fermi level, and states are counted down to −12 eV, or −17 for Ho 5d and B 2p. A shell may have gaps between its marks, so its centre is a mean and needn't be a level. Weight in a distant band can pull a mark far out, and the centre too.", "Densities of states are of both spins, and are converged to about 5%, except beside narrow peaks and in dips. Those at the Fermi level are averaged over about 0.1 eV, so beside a steep edge they take in its tail.", "The rest of the states lies in shells that aren't named, such as most elements' outer s, or in no orbital, as between the atoms. Most metals' empty p shells aren't projected on, so their neighbours' counts and shares take in part of that weight.", "The d shell of Ho is wide enough to take in part of the neighbours' states, so its weight in the filled states and at the Fermi level can be too high.", "These states are calculated without spin–orbit coupling, which would split Os 5d.", "The remaining notes are on the crystal's structure and ground state.", "Ho is calculated as trivalent, with its 4f electrons held in the core, so their moment and levels are left out. Its PAW file is pslibrary's, regenerated with an added f projector that was set by agreement with VASP.", "The ground state's values with spin–orbit coupling are our DFT code's without it, plus the changes that VASP finds in r²SCAN, since our DFT code can't add it with our PAW files that hold 4f electrons in the core."], "structure": {"cell": {"a": 5.851, "b": 5.284, "c": 6.346}, "sites": [["Ho", "4c", 0.0093, 0.25, 0.1653], ["Os", "4c", 0.1771, 0.25, 0.6807], ["B", "8d", 0.1378, 0.582, 0.4605]], "relaxed_in": "r²SCAN", "starting_structure": "a calculated one from the Materials Project"}, "values": {"filled_shells": {"Ho 5d": {"electrons_per_atom": 2.2, "centre_eV": -3.17, "lower_mark_eV": -8.2, "upper_mark_eV": -0.7}, "Os 5d": {"electrons_per_atom": 6.8, "centre_eV": -3.22, "lower_mark_eV": -6.4, "upper_mark_eV": -0.9}, "B 2p": {"electrons_per_atom": 2.5, "centre_eV": -4.36, "lower_mark_eV": -8.7, "upper_mark_eV": -1.2}}, "states_at_the_fermi_level_per_eV_per_atom": 0.36, "mean_states_per_eV_per_atom_in_ranges_from_the_fermi_level": {"−1.5 to 0 eV": 0.44, "−0.3 to 0 eV": 0.49, "0 to 0.3 eV": 0.37, "0 to 1.5 eV": 0.23}, "shares_at_the_fermi_level_percent": {"Os 5d": 52, "B 2p": 26, "Ho 5d": 16, "the rest": 6}, "states_at_the_fermi_level_per_eV_per_atom_of_its_element": {"Ho 5d": 0.23, "Os 5d": 0.75, "B 2p": 0.18}}, "ground_state": {"method": "r²SCAN", "program": "our DFT code", "energy_above_hull_meV_per_atom": 0, "magnetic_order_without_4f_moments": "none"}, "notes_on_the_results": {"notes": ["Within 1.5 eV of the Fermi level the density of states, per eV and atom and averaged over about 0.1 eV, is highest (0.71) at −1.10 eV. Within 1.5 eV of the Fermi level it is lowest (0.069) at +0.95 eV."]}, "run_times": {"this_property": ["Our DFT code, r²SCAN single point with density of states (16 atoms, 252 k-points, 1,573-point k-mesh for the density of states): 54 s on 16 vCPUs (Intel Xeon)."]}}